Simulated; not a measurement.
{"formula": "Tb6Mn23", "space_group": "Fm-3m", "property": "magnetic moments under pressure", "method": {"name": "r²SCAN, from cells of slightly less and more volume with the shape and atoms relaxed, at 0 K", "program": "our DFT code", "known_error": "In our tests of r²SCAN on three strongly magnetic metals, the net moment's fall with pressure was within 12% of the measured one in two of them, but three times too small in YFe₂, and in 29 crystals whose d ln m/d ln V was 1 or more, another meta-GGA found no magnetic order in half, and typically differed by a factor of two in the rest; none of those tests used our PAW files with 4f in the core."}, "notes": ["r²SCAN can give V, Cr or Mn moments that are too large, or that the real metal lacks, and may then make it far too soft. In one test, on ten metals in which a third or more of the atoms were of those elements and had at least 1 μB, three bulk moduli were 24 to 43% below the measured ones, and the rest within 18%.", "The remaining notes are on the crystal's structure and ground state.", "Tb is calculated as trivalent, with its 4f electrons held in the core, so their moment and levels are left out. Its PAW file is pslibrary's, regenerated with an added f projector that was set by agreement with VASP.", "r²SCAN can give a metal moments that are too large, or that the real one lacks, and can choose the wrong order.", "r²SCAN's large moments on Mn made several metals' volumes over 5% too large in our tests."], "structure": {"cell": {"a": 12.759}, "sites": [["Tb", "24e", 0.2958, 0, 0], ["Mn", "4a", 0, 0, 0], ["Mn", "24d", 0, 0.25, 0.25], ["Mn", "32f", 0.1199, 0.1199, 0.1199], ["Mn", "32f", 0.322, 0.322, 0.322]], "relaxed_in": "r²SCAN", "starting_structure": "a calculated one from the Materials Project"}, "values": {"log_moment_slope_with_log_volume": 0.6, "hydrostatic_bulk_modulus_GPa": 66.8}, "ground_state": {"method": "r²SCAN", "program": "our DFT code", "energy_above_hull_meV_per_atom": 0, "magnetic_order_without_4f_moments": "ferrimagnetic"}, "notes_on_the_results": {"notes": ["With 2% less and more volume (steps of 0.02 in ln V), and the shape and atoms relaxed, in the same magnetic order, the pressure changes by +1.38 and −1.29 GPa, which is a bulk modulus of 66.8 GPa.", "The integral of the spin density's size, which is 3.22 μB per atom, changes by −1.24% when squeezed and by +1.17% when stretched, so d ln m/d ln V is 0.60. The net moment changes by −0.032 and +0.011 μB per formula unit."]}, "run_times": {"this_property": ["Our DFT code, r²SCAN relaxation in a fixed cell, 3 runs (29 atoms, 6×6×6 k-mesh, spin-polarised, 3 steps): 87 s to 3.5 min each on 16 vCPUs (Intel Xeon), summing to 7.8 min."]}}